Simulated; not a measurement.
{"formula": "La3Te4", "space_group": "I-43d", "property": "sound speeds, the Debye temperature, and rough estimates of the thermal conductivity", "method": {"name": "Christoffel's equation for sound, starting from the crystal as relaxed in r²SCAN+rVV10", "program": "dft", "run_in": "r²SCAN+rVV10", "by_quantity": ["Debye temperature, longitudinal speed of sound, transverse speed of sound: r²SCAN+rVV10, from the elastic constants"], "in_general": "The elastic constants, from strained cells in the ground state's own method, give the speeds and the Debye temperature. Cahill's model gives the conductivity of a glass, and Slack's formula a rough one for the crystal, with no scattering calculated and the anharmonicity guessed from Poisson's ratio. In our test on 51 measured crystals, with r²SCAN's elastic constants, Slack's was typically off by a factor of 2.6, either way. The ground state's own program gives the stresses. Our own scripts fit the elastic constants to them, and apply the published formulas."}, "caution": "Some of these results are doubtful; see the notes after them.", "structure": {"cell": {"a": 9.658}, "sites": [["La", "12a", 0.375, 0, 0.25], ["Te", "16c", 0.0755, 0.0755, 0.0755]], "relaxed_in": "r²SCAN+rVV10", "starting_structure": "a measured one from the Crystallography Open Database"}, "values": {"longitudinal_sound_speed_of_a_polycrystal_in_km/s": 3.65, "shear_sound_speed_of_a_polycrystal_in_km/s": 1.92, "Debye_mean_of_the_sound_speeds_in_km/s": 2.15, "highest_sound_speed_in_any_direction_in_km/s": 3.78, "lowest_sound_speed_in_any_direction_in_km/s": 1.81, "acoustic_impedance_of_a_polycrystal_in_MRayl": 24.9, "Debye_temperature_from_the_elastic_constants_in_K": 201, "least_lattice_thermal_conductivity_at_300_K_by_Cahill's_model_in_W/(m_K)": 0.4, "lattice_thermal_conductivity_at_300_K_by_Slack's_formula_in_W/(m_K)": null}, "notes_on_the_results": {"notes": ["Sound, from the elastic constants by the DFT code's r²SCAN+rVV10: in a polycrystal 3.65 km/s lengthwise and 1.92 in shear, from a bulk modulus of 57.2 GPa, a shear modulus of 25.3 GPa and a density of 6.84 g/cm³. Its acoustic impedance is 24.9 MRayl.", "The three waves' speeds in km/s are 3.78, 1.81 and 1.81 along a. Over all directions they range from 1.81 to 3.78.", "Debye temperature: 201 K, from a mean speed of 2.15 km/s, which is over the single crystal's directions and weights the slowest waves most.", "Cahill's model gives 0.40 W/(m K) at 300 K for the conductivity that its lattice would have as a glass, which is roughly the least that it could have.", "In r²SCAN+rVV10 it is a metal, whose electrons carry and scatter heat, so Slack's estimate is left out.", "A strain moves atoms by up to 0.07 Å, so a constant may depend on the strain's size."]}, "run_times": {"this_calculation": ["r²SCAN+rVV10 relaxation in a fixed cell for the elastic constants, 3 runs (14 atoms, 8×8×8 k-mesh): from 27 s (2 steps) to 4.0 min (7 steps) on 16 vCPUs (AMD EPYC), summing to 8.1 min.", "r²SCAN+rVV10 single point for the elastic constants (14 atoms, 8×8×8 k-mesh): 13 s on 16 vCPUs (AMD EPYC).", "Together these used 2.2 vCPU-hours."]}}